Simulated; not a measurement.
{"formula": "CuZnSe2", "space_group": "R3m", "property": "Bader charges", "method": {"name": "r²SCAN, with Bader's analysis of the density", "program": "our DFT code", "known_error": "In our tests on over 100 crystals, our DFT code's and VASP's mean charges of an element differed by 0.01 e in the median, and by about 0.3 e at most, in perchlorates, where our DFT code's match a calculation with all the electrons."}, "notes": ["Sites are numbered by element in the order of the structure's list, and are given only where an element's atoms differ by 0.05 e or more.", "A Bader charge is not an oxidation state: in a salt it's usually smaller, and in an alloy it also counts how the atoms share the space.", "Our own script averages the atoms' charges, and gives any maximum of the density on a bond between two like atoms of a non-metal or metalloid to those atoms.", "Electrons between the atoms, as in an electride, count as an atom's unless the density has a maximum there."], "values": {"mean_charges_e": {"Cu": 0.51, "Zn": 0.8, "Se": -0.66}, "charges_of_unlike_sites_e": {"Se1": -0.57, "Se2": -0.74}, "mean_basin_volumes_Å3": {"Cu": 14.6, "Zn": 14.3, "Se": 28.3}}, "structure": {"cell": {"a": 3.913, "c": 19.367}, "sites": [["Cu", "3a", 0, 0, 0], ["Zn", "3a", 0, 0, 0.4973], ["Se", "3a", 0, 0, 0.3713], ["Se", "3a", 0, 0, 0.8757]], "relaxed_in": "r²SCAN", "starting_structure": "a calculated one from the Alexandria database"}, "ground_state": {"method": "r²SCAN", "program": "our DFT code", "energy_above_hull_meV_per_atom": 40, "magnetic_order": "none"}, "run_times": {"this_property": ["Our DFT code, r²SCAN single point with Bader charges (4 atoms, 2,916 k-points): 37 s on 4 vCPUs (AMD EPYC)."]}}